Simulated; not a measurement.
{"formula": "Y2Co2Ag", "space_group": "Cmmm", "property": "magnetic ground state among collinear orders", "method": {"name": "r²SCAN", "program": "dft", "known_error": "On metals of V to Ni other than oxides and halides in our tests, it told rightly whether a magnet has a net moment or is an antiferromagnet in 82 of 96, made strong magnets' net moments 14% too large on average, and gave moments to 13 of 22 that have no magnetic order. Its competing phases and elements may have used any of our builds. Put on one zero, their energies agreed within 0.13 meV per atom in nine of ten, but about one magnetic run in fifty ended in another state."}, "notes": ["The moments are spins alone, and a site's is that within a sphere whose radius is about 0.4 of its atom's shortest bond.", "r²SCAN puts the magnetic metals Cr, Fe and Co too low in energy beside many of their compounds, so one that has been made can seem unstable, most of all where that element is among its competing phases.", "Plain r²SCAN's moments in the antiferromagnetic metals that we tested were about right where the measured ones are large, but 1 to 2 μB too high where those are about 2 μB or less. Plain r²SCAN also gives moments, small or large, to many metals that have no magnetic order."], "caution": "Some of these results are doubtful; see the notes after them.", "values": {"magnetic_order": "antiferromagnetic", "kind_of_order_is_decided_in_this_method": true, "net_moment_μB_per_formula_unit": 0.0, "site_moments_μB": {"Co": [1.49, -1.49]}, "list_of_orders": [{"order": "the ground state's order (spins opposed in none of the Co–Co pairs at 2.21 Å, none at 3.80 Å, all at 3.84 Å and all at 5.71 Å)", "energy_meV_per_magnetic_atom": -35}, {"order": "spins opposed in none of the Co–Co pairs at 2.21 Å, none at 3.80 Å, all at 3.84 Å and none at 5.71 Å", "energy_meV_per_magnetic_atom": -27}, {"order": "parallel spins", "energy_meV_per_magnetic_atom": 0}, {"order": "spins opposed in none of the Co–Co pairs at 2.21 Å, none at 3.80 Å, none at 3.84 Å and all at 5.71 Å", "energy_meV_per_magnetic_atom": 5.3}, {"order": "spins opposed in all of the Co–Co pairs at 2.21 Å, none at 3.80 Å, none at 3.84 Å and all at 5.71 Å (0.9 μB on Co)", "energy_meV_per_magnetic_atom": 194}]}, "structure": {"cell": {"a": 3.809, "b": 13.494, "c": 3.908}, "sites": [["Y", "4i", 0, 0.1325, 0], ["Co", "4j", 0, 0.2908, 0.5], ["Ag", "2c", 0.5, 0, 0.5]], "relaxed_in": "r²SCAN", "starting_structure": "a calculated one from the Alexandria database"}, "ground_state": {"method": "r²SCAN", "program": "dft", "energy_above_hull_meV_per_atom": 46}, "notes_on_the_results": {"notes": ["By their coarse meshes of k-points, the list's energies can be several meV off.", "Spins are parallel out to 3.81 Å, and opposed in all of the Co–Co pairs at 3.91 Å and in all at 4.48 Å.", "This is the lowest state found from 13 collinear starts. The list's distances and energies, per Co, are from rougher runs with fewer k-points, on the structure relaxed from parallel spins. With the two compared states relaxed and with the full k-points, this state lies 40 meV per Co below parallel spins. The list leaves out further states, from +142 up."]}}